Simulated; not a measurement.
{"formula": "LaAlF6", "space_group": "Fm-3m", "property": "refractive index and optical absorption", "method": {"name": "r²SCAN by independent particles, moved to HSE06's gap, without excitons, local fields, phonons or spin–orbit coupling", "program": "dft", "known_error": "In our tests on 54 crystals with direct gaps over 1.2 eV, it missed the refractive index measured below the gap by 3% on average, while Abbe numbers were about a quarter too high, and absorption near the edge was often only half the measured."}, "notes": ["r²SCAN misplaces the f levels of La, so the transitions from or to them are unreliable.", "The onsets rest on HSE06's gap, which is too narrow in such halides, and leave out excitons, which lower a real edge and so take back part of that error. In our tests on five, that gap lay from 1.5 eV under the measured edge of absorption to 0.3 above it.", "The remaining notes are on the crystal's structure and ground state.", "The gap of a halide in r²SCAN is typically 25 to 35% too narrow, by our tests."], "values": {"refractive_index_at_long_wavelengths": 1.36, "electronic_permittivity": 1.85, "refractive_index_at_589_nm": 1.37, "abbe_number": 110, "onset_of_direct_absorption_at_1_per_μm_eV": 9.4, "onset_above_band_gap_eV": 0.14, "onset_of_direct_absorption_at_10_per_μm_eV": 9.45, "direct_absorption_at_589_nm_per_μm": 0, "efficiency_of_an_ideal_solar_cell_0.5_μm_thick_by_direct_absorption_percent": 0.0}, "structure": {"cell": {"a": 8.28}, "sites": [["La", "4a", 0, 0, 0], ["Al", "4b", 0.5, 0.5, 0.5], ["F", "24e", 0.2817, 0, 0]], "relaxed_in": "r²SCAN", "starting_structure": "a calculated one from the Alexandria database"}, "ground_state": {"method": "r²SCAN", "program": "dft", "energy_above_hull_meV_per_atom": 88, "magnetic_order": "none"}, "notes_on_the_results": {"notes": ["Every transition is moved up by 2.02 eV, which makes the least direct gap 9.27 eV, as in HSE06. That is also its band gap.", "The transition across r²SCAN's least direct gap, at Γ, is forbidden or nearly so: its Kane energy 2|p|²/m is under 0.01 eV. The first transition at that point whose mean Kane energy is 1 eV or more lies 1.41 eV higher.", "Up to 16 eV, the mean ε₂, smoothed by 0.1 eV, has 5 peaks, of which the lowest in energy and the most prominent are 0.33 at 9.6 eV, 2.3 at 11.6 eV, 1.8 at 12.8 eV and 2.0 at 15.3 eV."]}, "run_times": {"this_property": ["HSE06 single point (8 atoms, 4×4×4 k-mesh): 7 s on 16 vCPUs (AMD EPYC).", "r²SCAN single point with independent-particle optics (8 atoms, 5×5×5 k-mesh, 74 bands, k·p interpolation between the k-points): 21 s on 4 vCPUs (AMD EPYC).", "r²SCAN single point with independent-particle optics (8 atoms, 5×5×5 k-mesh, 1 k-point for the optics, 34 empty bands): 5 s on 4 vCPUs (AMD EPYC).", "Together these used 3.6 vCPU-minutes."]}}